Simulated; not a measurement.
{"formula": "Zr3Cu2Al7", "space_group": "R-3m", "property": "relaxed structure and formation energy", "method": {"name": "r²SCAN", "program": "dft", "known_error": "On alloys and other crystals with few anions or none in our tests, it missed measured formation enthalpies by 0.05 eV per atom and volumes by 1.5% on average. Its competing phases and elements may have used any of our builds. Put on one zero, their energies agreed within 0.13 meV per atom in nine of ten, but about one magnetic run in fifty ended in another state."}, "notes": ["A learned potential took the relaxation's first steps, and DFT finished it. No distortion of lower symmetry was looked for, except any that an order of spins or orbitals brings, so the crystal may be unstable against one.", "The hull is built from a list of measured and predicted phases of these elements, in the same method. Most of those were relaxed by a learned potential and then loosely by DFT, which in a few left the potential's cell as it was.", "In our tests the cohesive energies of 22 transition metals missed by 0.4 eV per atom on average, and a compound carries its elements' errors in proportion.", "The states at the Fermi level are averaged over about 0.1 eV.", "A label such as Zr1 counts that element's sites, in the structure's order.", "The formation energy is relative to ω-Zr (lower in r²SCAN than its usual form), fcc Cu and fcc Al.", "Our list of phases has no other structure of this formula, so none was compared."], "values": {"formation_energy_eV_per_atom": -0.49, "energy_above_hull_meV_per_atom": 39, "cohesive_energy_eV_per_atom": 4.66, "band_gap_eV": 0.0, "states_at_fermi_level_per_eV_per_atom": 0.31, "unenhanced_sommerfeld_coefficient_mJ_per_K2_per_mol_of_atoms": 0.74, "density_g_per_cm3": 4.98, "volume_Å3_per_atom": 16.39, "magnetic_order": "none", "dimensions_of_bonding": 3, "is_polar": false, "nearest_neighbours_Å": {"Cu–Al": 2.47, "Al–Al": 2.6, "Zr–Cu": 3.05, "Zr–Al": 3.06}, "neighbours": {"Zr1": "6 Cu at 3.05 Å, 12 Al at 3.28 Å and 2 Zr at 3.49 Å", "Zr2": "12 Al (6 at 3.06, 3 at 3.09 and 3 at 3.11 Å) and 4 Zr (3 at 3.26 and 1 at 3.49 Å)", "Cu": "6 Al (3 at 2.47 and 3 at 2.48 Å), 3 Zr at 3.05 Å and 3 Cu at 3.05 Å", "Al1": "6 Al at 2.62 Å and 6 Zr at 3.11 Å [icosahedron]", "Al2": "2 Cu at 2.47 and 2.48 Å, 5 Al (2 at 2.60, 1 at 2.62 and 2 at 2.68 Å) and 5 Zr (2 at 3.06, 1 at 3.09 and 2 at 3.28 Å) [icosahedron]"}, "lowest_mixture_of_other_formulas": [{"formula": "ZrAl2", "space_group": "P6_3/mmc", "share_of_atoms": 0.562, "formation_energy_eV_per_atom": -0.607, "structure_is_from": "the Materials Project"}, {"formula": "ZrCu6Al6", "space_group": "Immm", "share_of_atoms": 0.271, "formation_energy_eV_per_atom": -0.373, "structure_is_from": "Alexandria"}, {"formula": "ZrCuAl2", "space_group": "R-3m", "share_of_atoms": 0.167, "formation_energy_eV_per_atom": -0.521, "structure_is_from": "Alexandria"}], "energy_above_that_mixture_meV_per_atom": 39}, "structure": {"cell": {"a": 5.283, "c": 24.412}, "sites": [["Zr", "3a", 0, 0, 0], ["Zr", "6c", 0, 0, 0.1428], ["Cu", "6c", 0, 0, 0.3344], ["Al", "3b", 0, 0, 0.5], ["Al", "18h", 0.1639, 0.8361, 0.2534]], "relaxed_in": "r²SCAN", "before_relaxation": {"source": "a calculated one from the Alexandria database", "space_group": "R-3m", "cell": {"a": 5.308, "c": 24.582}, "sites": [["Zr", "3a", 0, 0, 0], ["Zr", "6c", 0, 0, 0.143], ["Cu", "6c", 0, 0, 0.3345], ["Al", "3b", 0, 0, 0.5], ["Al", "18h", 0.1638, 0.8362, 0.2529]]}}, "notes_on_the_results": {"notes": ["No lower state came from starting with parallel or opposed spins. The first, coarse run had moments, which died in the relaxation."]}, "run_times": {"relaxation_and_ground_state": ["The learned potential PET-MAD, first guess at the structure, which DFT may not use (12 atoms): 9 s on 4 vCPUs (AMD EPYC).", "r²SCAN single point, 7 runs (12 atoms): from 6 s (196 k-points, light settings) to 15 s (196 k-points, spin-polarised, light settings) on 4 vCPUs (AMD EPYC), summing to 81 s.", "r²SCAN single point, 3 runs (24 atoms, spin-polarised, light settings): from 14 s (98 k-points) to 19 s (100 k-points) on 16 vCPUs (AMD EPYC), summing to 49 s.", "r²SCAN relaxation, 3 runs (12 atoms): from 9 s to 12 s (both of those: 196 k-points, spin-polarised, 6 steps) on 16 vCPUs (AMD EPYC), summing to 30 s.", "r²SCAN single point with band energies (12 atoms, 256 k-points, bands at 150 k-points): 9 s on 16 vCPUs (AMD EPYC).", "Together these used 29 vCPU-minutes."]}}